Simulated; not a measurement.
{"formula": "Y3IrPdAl2Sn2", "space_group": "Amm2", "property": "electric field gradients and quadrupole couplings", "method": {"name": "r²SCAN", "program": "our DFT code", "known_error": "These runs use's own PAW data, which differ from the ground state's."}, "notes": ["The gradients are for atoms at rest. Vzz is the tensor's principal value of largest size. A coupling is the size of eQVzz/h, for the isotope's tabulated quadrupole moment Q (Stone, IAEA, INDC(NDS)-0833, 2021). A site's number counts its element's sites in the structure's order.", "Spin–orbit coupling is left out, which can move the gradients at and beside Ir and Sn. In our tests it moved some heavy elements' by next to nothing, and Bi's in Bi₂Se₃ by over half.", "At Y1, Y2, Pd, Al and Sn, a coarser mesh of k-points may change the gradient by up to a quarter, or by 0.04 × 10²¹ V/m² where it is small."], "caution": "Some of these results are doubtful; see the notes after them.", "values": {"sites": {"Y1": {"Vzz_1e21_V_per_m2": 1.74, "asymmetry": 0.21}, "Y2": {"Vzz_1e21_V_per_m2": -1.74, "asymmetry": 0.63}, "Ir": {"Vzz_1e21_V_per_m2": 27.4, "asymmetry": 0.36, "Vzz_axis": "along c (towards a neighbouring Y)", "isotope": "191Ir", "quadrupole_coupling_size_MHz": 541, "highest_NQR_line_MHz": 276}, "Pd": {"Vzz_1e21_V_per_m2": 0.98, "asymmetry": 0.83, "isotope": "105Pd", "quadrupole_coupling_size_MHz": 15.6, "highest_NQR_line_MHz": 4.25}, "Al": {"Vzz_1e21_V_per_m2": -3.17, "asymmetry": 0.4, "isotope": "27Al", "quadrupole_coupling_size_MHz": 11.2, "highest_NQR_line_MHz": 3.27}, "Sn": {"Vzz_1e21_V_per_m2": -14.6, "asymmetry": 0.38}}}, "structure": {"cell": {"a": 4.401, "b": 12.244, "c": 7.261}, "sites": [["Y", "2a", 0, 0, 0], ["Y", "4d", 0, 0.1895, 0.3948], ["Ir", "2a", 0, 0, 0.6328], ["Pd", "2b", 0.5, 0, 0.3551], ["Al", "4e", 0.5, 0.1079, 0.6889], ["Sn", "4e", 0.5, 0.1679, 0.0929]], "relaxed_in": "r²SCAN", "starting_structure": "a calculated one from the Open Quantum Materials Database"}, "ground_state": {"method": "r²SCAN", "program": "our DFT code", "energy_above_hull_meV_per_atom": 71, "magnetic_order": "none"}, "repeats": [{"of": "a calculation of field gradients", "report": ["Electric field gradients at Ir, by VASP in r²SCAN, for the crystal at rest. Vzz is the tensor's principal value of largest size, in 10²¹ V/m², and η its asymmetry. C_Q is the size of eQVzz/h, for ¹⁹¹Ir, which has spin 3/2 and Q = +816 mb. Every atom is held where it was in our DFT code's calculation of the field gradients.", "Ir: Vzz = +33.2 along c (towards a neighbouring Y) and η = 0.52, so ¹⁹¹Ir has C_Q = 654 MHz and its NQR line at 342 MHz.", "Vzz at other sites: Y1 +1.42, Y2 −1.64, Pd +1.24, Al −2.93, Sn −13.9.", "Spin–orbit coupling is left out, which can move the gradients at and beside Ir and Sn.", "The number of sites follows from the structure, which the repeat holds, so it isn't checked.", "In our repeats of about 150 crystals, VASP's gradients of over 10²¹ V/m² at Os to Hg differed in size from those of our DFT code by a median 19%, and were the larger four times in five."]}], "notes_on_the_results": {"notes": ["By Löwdin's projections in our DFT code, Ir's d orbitals hold 8.17 electrons, and dxy + dx²−y² − (dxz + dyz)/2 − dz² is −0.06, with z along the axis of Vzz. These counts move charge from anions to cations, so they compare only between sites with like neighbours, and to about 0.03 electron. A positive imbalance makes Vzz more positive, but uneven p orbitals, which aren't counted, often outweigh it.", "The gradient at Pd is what is left of large parts that cancel. In our repeats of gradients over 0.3 × 10²¹ V/m² that passed our other checks, our DFT code's and VASP's sizes differed by over a quarter at 3 of 36 sites of Pd.", "The gradient at Ir is less sure than the known error says.", "Where the asymmetry is near 1, Vzz's sign and axis say little."]}, "run_times": {"this_property": ["Our DFT code, r²SCAN single point with electric field gradients (9 atoms, 2,112 k-points): 2.8 min on 4 vCPUs (Intel Xeon).", "Our DFT code, r²SCAN single point with electric field gradients on a coarser k-mesh as a check (9 atoms, 960 k-points): 57 s on 4 vCPUs (Intel Xeon).", "Our DFT code, r²SCAN single point (9 atoms, 448 k-points): 56 s on 4 vCPUs (AMD EPYC).", "Together these used 19 vCPU-minutes."]}}